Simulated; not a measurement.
{"reaction": "[Ti(OH)₄(H₂O)₂] + HNO₂ ⇌ [Ti(NO₂)(OH)₃(H₂O)] + 2 H₂O", "what": "Exchange of hydroxide, oxide or water for HNO₂, to give Ti(IV) with 1 × nitrite, at a net charge of 0", "ligand": {"name": "nitrite", "as_a_neutral_molecule": "HNO₂", "SMILES_without_its_movable_protons,_and_with_its_donors_numbered": "[O-:1][N:3]=[O:2]"}, "about": "An equilibrium in water at 25 °C and infinite dilution, of the sort that decides what wet etches, cleans and polishes dissolve and keep in solution. A complex here has one central atom, and is given in its lowest form found, with whatever number of bound waters that has. Ions and ligands are crossed to fill series, so many of these species would really precipitate, polymerise or react further, or form too slowly to be seen, and none of that is considered.", "series": ["Exchange of hydroxide, oxide or water for HNO₂, to give M(IV) with 1 × nitrite, at a net charge of 0", "Exchange of hydroxide, oxide or water for L, with a charge of 0, to give Ti(IV) with 1 × L, at a net charge of 0", "Exchange of hydroxide, oxide or water for HNO₂, to give Ti(IV) with n × nitrite, at a net charge of 0", "Exchange of hydroxide, oxide or water for HNO₂, to give Ti(IV) with 1 × nitrite, at a net charge of q"], "method": {"solvent": "There are two models of the water, both inside a continuum. The fuller one gives each solute 12 explicit outer waters, beyond any that are bound to its centre. The other has no outer waters. The continuum has no hydrogen bonds, and hydrates small or highly charged ions too weakly, so without outer waters a reaction that neutralises charge is often too favourable by many powers of ten.", "structures": "The learned potential OrbMol-v2, with a cheap continuum and corrections from DFT, searched the number of bound waters, the donors, the protons' places, the shape and the conformation. The lowest forms were then relaxed in B3LYP-D4 by PySCF, in C-PCM water with SMD's radii, with def2-SVP on H to F, def2-TZVP on heavier atoms (less the main groups' f functions), and diffuse functions on N, chalcogens and halogens. They were ranked by their free energy in ωB97M-V, the main method, less 8 kJ/mol for each bound water, which is our estimate of its gain from outer waters. The lowest was given outer waters, as were any close second and any likely form with one or two more bound waters, which may last only among outer ones. The lowest of those was then taken, by that method and the potential's vibrations, or by DFT's own where those were in doubt. It's used in every method. The model with no outer waters uses the form from which that cluster was begun, which needn't be its own lowest. Except under its clusters, a species is described below as it is with no outer waters.", "outer_waters": "The learned potential searched about 250 arrangements of the outer waters on that form, and B3LYP-D4 relaxed the whole of the likeliest cluster in which the solute keeps its protons and ligands. Its vibrations are from one-sided differences of DFT's forces, less the potential's estimate of their anharmonic error. A solute X has the chemical potential of X(H₂O)₁₂, less that of (H₂O)₁₂ at a twelfth of the liquid's concentration. One minimum so stands for the liquid's many arrangements. Bound waters may come off as it relaxes, which leaves more than 12 outer ones, and those further ones are subtracted at water's own chemical potential. The solute's conformation isn't searched again among the waters, so it may keep an inner hydrogen bond that they would really open. A free ligand, or an ion with only water's ligands, usually has the mean of two or three independent searches. Any CCSD(T) value with outer waters is ωB97M-V's, plus what CCSD(T) changes in the reaction without them, in which each proton is for this counted as H₃O⁺ less H₂O. There is none if a species has another form among the waters.", "free_energies": "All methods share the terms for nuclear motion: a rigid rotor with B3LYP-D4's unscaled harmonic vibrations, from differences of its forces, with Grimme's free-rotor entropy for modes under about 100 cm⁻¹. Small imaginary wavenumbers, which waters' nearly free turns often give, count as real. The terms include the spin's multiplicity and the symmetry number, which for a complex and its clusters is that of its donors on the nearest ideal polyhedron, halved if it's chiral and its ligand isn't. A linear complex has the whole molecule's, if that is larger. Other forms, conformers and orbital degeneracy aren't counted. Solutes are at 1 mol/L, and water is the pure liquid.", "stand_ins": "So it searched again, with a closed-shell element standing in for the centre, for the outer waters of [Ti(OH)₄(H₂O)₂], and for the outer waters of [Ti(NO₂)(OH)₃(H₂O)]. DFT relaxed both results with the real element, and the second was taken if it was clearly lower or a new form.", "energies": "Final energies are single points by PySCF, in the def2-TZVPD basis with density fitting, in SMD's continuum of water at 25 °C, with SMD18's radii for Br and I and at least 2 Å for each metal. Elements past Kr have def2's scalar-relativistic core potentials, and there is no other relativity, no spin–orbit coupling and no counterpoise correction. The second continuum is C-PCM, with 1.2 times the van der Waals radii (1.32 Å for H, and at least 2.4 Å for metals) and no surface tensions. The values in a vacuum are on the same structures. There most ions with two or more negative charges don't bind their last electrons, which only the basis holds in. CCSD(T) is a composite estimate of its basis limit in a vacuum, with ωB97M-V's solvation energy added: Hartree–Fock in quadruple zeta, MP2's correlation extrapolated from triple and quadruple zeta (both by PySCF), and Psi4's DLPNO-CCSD(T) less its local MP2 in triple zeta, with its normal cut-offs, but for a tight one on pairs and looser ones on triples. The bases are jun-cc-pV(n+d)Z for H, B to F and Al to Cl, cc-pwCVnZ for the d block, and aug-cc-pwCVnZ less its highest diffuse shell for the heavier p block, with core potentials from Cu on. The d block's outer cores and the heavier p block's d shells are correlated, and other cores are frozen. On 14 small reactions of ours, the local approximation was 0.014 eV (0.6% of their mean size) from canonical CCSD(T) on average, and at most 0.04 eV (3%), and bound every complex a little too weakly. The local approximation can err more for a metal's oxo ions than for other species. On seven such reactions it was within 0.04 eV of canonical CCSD(T) for four, and off by 1.0, 2.2 and 2.3 powers of ten for the rest, the last being for HMnO₄'s pKa with no outer waters, which it puts at −2.0 against the canonical −4.3 (about 50% off).", "water": "With outer waters, a water molecule's chemical potential is the step from (H₂O)₁₂ to (H₂O)₁₃, by the means of about 16 searches of each. Without them, it's that of one molecule in the continuum, at 55.34 mol/L.", "properties": "Charges, spins and Wiberg's bond orders are of ωB97M-V's orbitals in SMD, in intrinsic atomic orbitals that are built on the free atoms' Hartree–Fock orbitals. The frontier levels are that calculation's too, where the lowest empty one is often a diffuse state, and the dipole is about the centre of mass.", "tests": "Of 464 species that were searched again with twice the starts, 13 came out over 14 kJ/mol lower with outer waters, which is 2.5 powers of ten in a constant, and 13 as much higher. The largest fall was 25 kJ/mol. Of 925 searches of outer waters on ions that had several, 1 ended over 25 kJ/mol above their middle one, or the lower of two. Such a stray is left out, but wouldn't be noticed in a complex with a ligand, which nearly always has only one. In 189 reactions with no outer waters, ωB97M-V/def2-QZVPPD was 2.9 kJ/mol from the main method on average (4.2% of their free energies' mean size). In 189 reactions with no outer waters, ωB97M-V by Psi4 was 0.9 kJ/mol from the main method on average (1.3% of their free energies' mean size).", "runs": "The runs below include those on rival forms, whose warnings needn't apply to the forms that are used."}, "results": [{"model": "with 12 outer waters", "equation": "[Ti(OH)₄(H₂O)₂] + HNO₂ ⇌ [Ti(NO₂)(OH)₃(H₂O)] + 2 H₂O", "known_error": "We found too few measured constants of this sort to check it. As a rough guide, this is the check of our binding constants. Against 553 binding constants that were measured, or follow from measured constants, ωB97M-V's values with 12 outer waters were 2.5 powers of ten off on average (50% of their mean size), with a mean error of +1.8.", "scatter": "Independent searches of one solute's outer waters scatter by about 6 kJ/mol, which here is a standard deviation of about 1.4 in the value.", "log₁₀ K of exchange": {"ωB97M-V": 5.4, "PBE0-D3(BJ)": 6.4, "r²SCAN-D4": 5.5, "CCSD(T)": 6.1}, "agreement": "The 4 methods agree in sign, and span 1.0, or 19% of ωB97M-V's value. They share the structures and the model of the water, whose errors aren't in that spread."}, {"model": "with no outer waters", "equation": "[Ti(OH)₄(H₂O)₂] + HNO₂ ⇌ [Ti(NO₂)(OH)₃(H₂O)] + 2 H₂O", "known_error": "We found too few measured constants of this sort to check it. As a rough guide, this is the check of our binding constants. Against 553 binding constants that were measured, or follow from measured constants, ωB97M-V's values with no outer waters were 9.3 powers of ten off on average (185% of their mean size), with a mean error of +9.3.", "log₁₀ K of exchange": {"ωB97M-V": 6.1, "PBE0-D3(BJ)": 6.5, "r²SCAN-D4": 5.8, "LC-ωPBE-D3(BJ)": 7.2, "CCSD(T)": 6.8}, "agreement": "The 5 methods agree in sign, and span 1.4, or 23% of ωB97M-V's value. They share the structures and the model of the water, whose errors aren't in that spread.", "in_another_continuum": {"ωB97M-V in C-PCM": 5.4}}], "free_energy's_parts_kJ_per_mol": {"ωB97M-V energy in a vacuum": -26.0, "ωB97M-V SMD solvation": 4.7, "B3LYP-D4 nuclear motion, with spin and symmetry": -13.6, "total with no outer waters": -35.0, "ωB97M-V change to the model with outer waters": 4.0, "total with 12 outer waters": -31.0}, "species": [{"species": "[Ti(OH)₄(H₂O)₂]", "spin": "singlet", "coordination_number": 6, "shape": "distorted octahedral", "opposite_each_other": ["H₂O and OH", "H₂O and OH", "OH and OH"], "bonds_to_the_centre": [{"donor": "OH", "B3LYP-D4_lengths_Å": [1.843, 1.851, 1.873, 1.9], "ωB97M-V_bond_orders": [0.96, 0.92, 0.86, 0.77]}, {"donor": "H₂O", "B3LYP-D4_lengths_Å": [2.32, 2.424], "ωB97M-V_bond_orders": [0.22, 0.17]}], "ωB97M-V_charges_e": {"Ti": 1.49, "OH, on average": -0.43, "H₂O, on average": 0.12}, "most_positive_proton": {"on": "O", "ωB97M-V_charge_e": 0.427, "B3LYP-D4_bond_length_Å": 0.97}, "ωB97M-V_levels_eV": {"highest filled": -10.737, "lowest empty": 0.595}, "ωB97M-V_dipole_D": 10.85, "ωB97M-V_SMD_solvation_energy_kJ_per_mol": -156.3, "CCSD_T1_diagnostic": 0.0224, "B3LYP-D4_zero_point_energy_kJ_per_mol": 260.5, "symmetry_number": 2, "searched": {"relaxations by the learned potential": 264, "constitutions ranked by DFT": 17, "forms that DFT began to relax": 7}, "other_forms": [{"form": "[Ti(OH)₄]", "spin": "singlet", "shape": "tetrahedral", "donors": {"OH": 4}, "free_energy_above_it_with_no_outer_waters_kJ_per_mol": {"ωB97M-V": -23.2, "PBE0-D3(BJ)": -31.7, "r²SCAN-D4": -17.3, "LC-ωPBE-D3(BJ)": -33.4}}, {"form": "[Ti(OH)₄(H₂O)]", "spin": "singlet", "shape": "trigonal bipyramidal", "donors": {"OH": 4, "H₂O": 1}, "free_energy_above_it_with_no_outer_waters_kJ_per_mol": {"ωB97M-V": -15.1, "PBE0-D3(BJ)": -18.9, "r²SCAN-D4": -11.7, "LC-ωPBE-D3(BJ)": -19.8}}], "forms_compared_with_outer_waters": {"about": "Each is from its own search, and as DFT left it. Their free energies are by ωB97M-V and the learned potential's vibrations, and are unsure by about 10 kJ/mol. ", "forms": [{"form": "[Ti(OH)₄(H₂O)₂]", "spin": "singlet", "shape": "octahedral", "donors": {"OH": 4, "H₂O": 2}, "free_energy_kJ_per_mol": 0}, {"form": "[Ti(OH)₄(H₂O)]", "spin": "singlet", "shape": "trigonal bipyramidal", "donors": {"OH": 4, "H₂O": 1}, "free_energy_kJ_per_mol": 0}, {"form": "[Ti(OH)₄]", "spin": "singlet", "shape": "tetrahedral", "donors": {"OH": 4}, "free_energy_kJ_per_mol": 4}]}, "its_clusters_with_outer_waters": [{"hydrogen_bonds_given_to_the_outer_waters": 8, "hydrogen_bonds_taken_from_them": 6, "ωB97M-V_charge_on_them_e": 0.03, "B3LYP-D4_bonds_to_the_centre_Å": {"OH": [1.845, 1.846, 1.859, 1.969], "H₂O": [2.232, 2.536]}, "ωB97M-V_chemical_potential_less_that_with_no_outer_waters_kJ_per_mol": 7.1}, {"hydrogen_bonds_given_to_the_outer_waters": 6, "hydrogen_bonds_taken_from_them": 6, "ωB97M-V_charge_on_them_e": 0.01, "B3LYP-D4_bonds_to_the_centre_Å": {"OH": [1.823, 1.834, 1.872, 1.958], "H₂O": [2.372, 2.415]}, "ωB97M-V_chemical_potential_less_that_with_no_outer_waters_kJ_per_mol": -1.8}]}, {"species": "HNO₂", "spin": "singlet", "the_ligands'_movable_protons_are_on": {"O": 1}, "most_positive_proton": {"on": "O", "ωB97M-V_charge_e": 0.441, "B3LYP-D4_bond_length_Å": 0.979}, "ωB97M-V_most_negative_donor's_charge_e": -0.44, "ωB97M-V_levels_eV": {"highest filled": -10.624, "lowest empty": 0.351}, "ωB97M-V_dipole_D": 3.28, "ωB97M-V_SMD_solvation_energy_kJ_per_mol": -12.7, "CCSD_T1_diagnostic": 0.0198, "B3LYP-D4_zero_point_energy_kJ_per_mol": 52.6, "symmetry_number": 1, "searched": {"relaxations by the learned potential": 132, "constitutions ranked by DFT": 2, "forms that DFT began to relax": 3}, "its_clusters_with_outer_waters": [{"hydrogen_bonds_given_to_the_outer_waters": 1, "hydrogen_bonds_taken_from_them": 2, "ωB97M-V_charge_on_them_e": 0.11, "ωB97M-V_chemical_potential_less_that_with_no_outer_waters_kJ_per_mol": 16.2}, {"hydrogen_bonds_given_to_the_outer_waters": 1, "hydrogen_bonds_taken_from_them": 1, "ωB97M-V_charge_on_them_e": 0.12, "ωB97M-V_chemical_potential_less_that_with_no_outer_waters_kJ_per_mol": 8.2}, {"hydrogen_bonds_given_to_the_outer_waters": 1, "hydrogen_bonds_taken_from_them": 1, "ωB97M-V_charge_on_them_e": 0.12, "ωB97M-V_chemical_potential_less_that_with_no_outer_waters_kJ_per_mol": 6.4}]}, {"species": "[Ti(NO₂)(OH)₃(H₂O)]", "spin": "singlet", "coordination_number": 6, "shape": "distorted octahedral", "opposite_each_other": ["H₂O and OH", "O of NO₂ and OH"], "bonds_to_the_centre": [{"donor": "O of NO₂", "B3LYP-D4_lengths_Å": [2.232, 2.31], "ωB97M-V_bond_orders": [0.3, 0.25]}, {"donor": "OH", "B3LYP-D4_lengths_Å": [1.802, 1.811, 1.822], "ωB97M-V_bond_orders": [1.08, 1.02, 0.97]}, {"donor": "H₂O", "B3LYP-D4_lengths_Å": [2.2], "ωB97M-V_bond_orders": [0.27]}], "ωB97M-V_charges_e": {"Ti": 1.46, "NO₂": -0.6, "OH, on average": -0.34, "H₂O": 0.17}, "most_positive_proton": {"on": "O", "ωB97M-V_charge_e": 0.44, "B3LYP-D4_bond_length_Å": 0.971}, "ωB97M-V_levels_eV": {"highest filled": -10.474, "lowest empty": 0.126}, "ωB97M-V_dipole_D": 6.31, "ωB97M-V_SMD_solvation_energy_kJ_per_mol": -102.7, "CCSD_T1_diagnostic": 0.0251, "B3LYP-D4_zero_point_energy_kJ_per_mol": 190.6, "symmetry_number": 1, "searched": {"relaxations by the learned potential": 176, "constitutions ranked by DFT": 32, "forms that DFT began to relax": 9}, "other_forms": [{"form": "[Ti(NO₂)(OH)₃(H₂O)₂]", "spin": "singlet", "shape": "octahedral", "donors": {"O of NO₂": 1, "H₂O": 2, "OH": 3}, "free_energy_above_it_with_no_outer_waters_kJ_per_mol": {"ωB97M-V": 14.1, "PBE0-D3(BJ)": 10.8, "r²SCAN-D4": 8.1, "LC-ωPBE-D3(BJ)": 16.9}}, {"form": "[TiO(NO₂)(OH)(H₂O)₃]", "spin": "singlet", "shape": "octahedral", "donors": {"O of NO₂": 1, "OH": 1, "H₂O": 3, "O": 1}, "free_energy_above_it_with_no_outer_waters_kJ_per_mol": {"ωB97M-V": 25.0, "PBE0-D3(BJ)": 24.3, "r²SCAN-D4": 28.1, "LC-ωPBE-D3(BJ)": 22.3}}], "B3LYP-D4_harmonic_wavenumbers_cm⁻¹": "78 98 124 141 156 158 176 195 206 225 232 241 259 307 313 369 393 413 517 526 608 672 700 711 896 1275 1396 1577 3740 3777 3779 3788 3819", "B3LYP-D4_atoms_Å": "Ti 0.000 0.000 0.000; O 1.404 -0.357 -1.799; N 1.954 -1.369 -1.313; O 1.507 -1.638 -0.168; O -0.399 1.712 -0.477; O 1.879 0.908 0.697; O -1.218 -0.982 -0.895; O -0.490 -0.325 1.713; H -1.008 1.906 -1.208; H 2.361 0.456 1.410; H 1.811 1.840 0.962; H -1.326 -1.094 -1.853; H -0.226 0.212 2.478", "forms_compared_with_outer_waters": {"about": "Each is from its own search, and as DFT left it. Their free energies are by ωB97M-V and the learned potential's vibrations, and are unsure by about 10 kJ/mol. ", "forms": [{"form": "[Ti(NO₂)(OH)₃(H₂O)]", "spin": "singlet", "shape": "octahedral", "donors": {"O of NO₂": 2, "OH": 3, "H₂O": 1}, "free_energy_kJ_per_mol": 0}, {"form": "[Ti(NO₂)(OH)₃(H₂O)₂]", "spin": "singlet", "shape": "octahedral", "donors": {"O of NO₂": 1, "H₂O": 2, "OH": 3}, "free_energy_kJ_per_mol": 9}]}, "its_clusters_with_outer_waters": [{"hydrogen_bonds_given_to_the_outer_waters": 5, "hydrogen_bonds_taken_from_them": 4, "ωB97M-V_charge_on_them_e": 0.24, "B3LYP-D4_bonds_to_the_centre_Å": {"O of NO₂": [2.242, 2.592], "OH": [1.791, 1.819, 1.827], "H₂O": [2.117]}, "ωB97M-V_chemical_potential_less_that_with_no_outer_waters_kJ_per_mol": -1.2}], "the_first_cluster's_B3LYP-D4_atoms_Å": "Ti 0.000 0.000 0.000; O 1.342 -0.099 -2.215; N 1.956 -1.096 -1.792; O 1.629 -1.411 -0.615; O -0.733 1.650 -0.284; O 1.788 1.032 0.471; O -1.139 -1.020 -0.931; O -0.359 -0.528 1.703; H -1.552 1.734 -0.845; H 2.485 0.527 0.972; H 1.750 1.936 0.896; H -1.494 -0.890 -1.860; H -0.202 0.070 2.505; O -0.931 3.120 2.017; H -1.653 3.765 2.006; H -0.971 2.633 1.156; O 2.657 1.615 3.813; H 3.097 0.925 3.258; H 3.190 1.701 4.617; O 0.148 0.126 -4.745; H 0.231 1.031 -5.082; H 0.735 0.092 -3.961; O -3.007 1.701 -1.731; H -3.414 2.550 -1.960; H -3.626 1.261 -1.087; O -4.550 0.361 0.031; H -5.179 0.910 0.522; H -4.016 -0.105 0.724; O -3.103 -1.025 1.908; H -3.346 -0.787 2.815; H -2.133 -0.861 1.855; O -0.065 1.105 3.735; H -0.423 1.895 3.274; H 0.897 1.288 3.846; O 0.375 -3.112 2.268; H 0.058 -2.194 2.092; H -0.041 -3.369 3.104; O -2.171 -0.429 -3.312; H -2.521 0.411 -2.940; H -1.405 -0.173 -3.877; O 3.605 -0.208 2.004; H 3.431 -1.176 2.170; H 4.525 -0.148 1.704; O 1.818 3.358 1.797; H 2.161 2.924 2.608; H 0.854 3.464 1.958; O 3.080 -2.808 2.420; H 3.370 -3.109 3.294; H 2.098 -2.952 2.408"}], "run_times": ["a search by a learned potential (OrbMol-v2, with a cheap continuum), with single points by B3LYP-D4 in C-PCM water in PySCF, 3 runs (3 to 18 atoms): 18 to 147 s each on 8 vCPUs (AMD EPYC).", "relaxation of the likeliest forms by B3LYP-D4 in C-PCM water, in PySCF, 3 runs (15 to 16 atoms): 50 to 783 s each on 8 vCPUs (AMD EPYC, Intel Xeon).", "a search by a learned potential (OrbMol-v2, with a cheap continuum), with single points and forces by B3LYP-D4 in C-PCM water in PySCF, 2 runs (18 to 19 atoms): 146 to 558 s each on 8 vCPUs (AMD EPYC, Intel Xeon).", "relaxation of the likeliest forms by B3LYP-D4 in C-PCM water, in PySCF, 2 runs (3 to 4 atoms): 17 to 90 s each on 4 vCPUs (AMD EPYC, Intel Xeon).", "vibrations by B3LYP-D4 in C-PCM water, in PySCF, 4 runs (3 to 12 atoms): 5 to 366 s each on 4 vCPUs (AMD EPYC).", "def2-TZVPD single points in PySCF, in four functionals in SMD water, and in ωB97M-V also in C-PCM and a vacuum, 13 runs (3 to 16 atoms): 11 to 541 s each on 4 vCPUs (AMD EPYC, Intel Xeon).", "vibrations by B3LYP-D4 in C-PCM water, in PySCF, 4 runs (13 to 16 atoms): 140 to 327 s each on 16 vCPUs (AMD EPYC).", "a search for forms with more bound waters by a learned potential (OrbMol-v2, with a cheap continuum), with single points by B3LYP-D4 in C-PCM water in PySCF, 2 runs (18 to 19 atoms): 66 to 73 s each on 8 vCPUs (AMD EPYC, Intel Xeon).", "a search of outer waters by a learned potential (OrbMol-v2, with a cheap continuum), 13 runs (40 to 52 atoms): 380 to 1,313 s each on 32 vCPUs (AMD EPYC, Intel Xeon).", "relaxation with outer waters by B3LYP-D4 in C-PCM water, in PySCF, 23 runs (40 to 52 atoms): 351 to 1,689 s each on 16 vCPUs (AMD EPYC, Intel Xeon).", "a search of outer waters by a learned potential (OrbMol-v2, with a cheap continuum), with a closed-shell stand-in for the centre, 10 runs (45 to 52 atoms): 612 to 1,769 s each on 32 vCPUs (AMD EPYC, Intel Xeon).", "def2-TZVPD single points in PySCF, in three functionals in SMD water, 10 runs (45 to 52 atoms): 791 to 1,391 s each on 16 vCPUs (AMD EPYC).", "vibrations with outer waters by B3LYP-D4 in C-PCM water, in PySCF, 9 runs (40 to 51 atoms): 745 to 2,095 s each on 32 vCPUs (AMD EPYC, Intel Xeon).", "def2-TZVPD single points in PySCF, in three functionals in SMD water, 3 runs (40 atoms): 802 to 1,030 s each on 8 vCPUs (AMD EPYC, Intel Xeon)."]}